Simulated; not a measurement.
{"title": "Diffusion of Ru through ZrC, by C vacancies", "series": ["Guests in ZrC, on the C site", "Ru in conducting carbides, on a non-metal's site"], "method": "Plane-wave PAW DFT in our DFT code, in a neutral periodic cell of the ideal crystal, of fixed size, at 0 K, with no zero-point energy or spin–orbit coupling. The learned potential PET-OMat-S 1.0 proposed starting structures, and gives none of the values. r²SCAN relaxed them with quicker settings: a 2×2×2 k-mesh, a smearing of 0.2 eV, coarser grids, larger cores for a host's late metals, and plane waves that fade out around 390 eV. r²SCAN's energies are single points at those structures, on a 5×5×5 mesh (interpolated from a coarser one) with that cutoff at 450 eV and a search for lower electronic and magnetic states, and are extrapolated from a smearing of 0.1 eV to none. PBEsol, RPBE and optB86b-vdW gave single points on the coarse mesh, with spin only where r²SCAN has moments and with those structures stretched to each one's own lattice, and take r²SCAN's correction for the mesh. ", "search": "The potential found 9 forms and tried 52 paths between them. r²SCAN then made 12 relaxations, screened the saddles that could matter by single points, and made 11 climbing-image elastic bands, from bent starts. No saddle's vibrations were calculated. The search allows one vacancy, within 6.0 Å of the guest, and at most one host atom on a wrong site, so it leaves out clusters of vacancies. This is diffusion through the perfect lattice, while in a real film grain boundaries are often much faster.", "definitions": "The migration barrier is the highest saddle of the lowest path found on which the guest can travel without end, over the defect's lowest form. The pair has to travel as a whole, so the vacancy must also get round the guest, or leave it and come back. A binding energy is positive where the two attract. The activation energies are the highest saddle over the lone guest on its site, with and without the cost of making the vacancy, and hold at low temperature while few guests are paired. But where a vacancy costs less than the binding energy, most guests on these sites are paired in equilibrium, so the one with equilibrium vacancies counts from the pair, and equals the migration barrier. Clusters aren't allowed for. A guest that prefers another sort of site has to pay that difference too. A removed host atom goes to a reservoir at either of two limits. Each is where the host meets that pure element (hexagonal close-packed Zr; diamond) or, if that comes first, where the other element's vacancies cost nothing. Each method has its own limits, which are named as in r²SCAN. These are outer bounds, which ignore antisites, the host's other compounds and any that the guest would form. A relaxation volume is by how much the defect would swell a free crystal, and directions are on the conventional cell's three axes.", "known_errors": "Against measurements, the main method's activation energies with equilibrium vacancies, taken at a pure element's chemical potential or midway between the two and not at these records' narrower limits, were 51% off on average (2.25 eV, and at worst 101% too high, for Mo in MoSi₂) for 10 cases in TiC, ZrC, NbC, NiAl, MoSi₂, TiSi₂, CoSi₂ and TiN, and 9 were too high. That misses our mark for the values. The other functionals erred alike. The cell's size and the search's limits explain a part. The rest, which wasn't tested, is probably that real samples are off stoichiometry, and diffuse by clusters of defects or along boundaries. So diffusion in a real film may be many decades faster. The barrier wasn't checked apart from the other terms. In tests, a final mesh 1.6 times as dense moved 9 barriers by 0.01 eV on average (0.4% of their size, and 0.03 eV at most), and 21 vacancies' formation energies by 0.03 eV on average (1.4% of their size, and 0.13 eV at most). Cells of twice the size moved 14 barriers by 0.09 eV on average (3.0% of their size, and 0.39 eV at most), and 12 vacancies' formation energies by 0.07 eV on average (2.3% of their size, and 0.29 eV at most). VASP in our DFT code's place moved 7 barriers by 0.01 eV on average (0.3% of their size, and 0.02 eV at most), and 4 vacancies' formation energies by 0.01 eV on average (0.3% of their size, and 0.02 eV at most). The search can miss a lower path or form. Of 53 routes that a test searched again, twice as hard and with other potentials, 4 ended with a saddle or a resting form over 0.1 eV lower, and 2 with one that much higher, by up to 23% of the barrier. Binding energies are less sure in proportion. The denser mesh moved 7 of them by 0.03 eV on average (9% of their size, and 0.06 eV at most), and the larger cells moved 10 by 0.04 eV (10%, and 0.14 eV at most).", "host": {"name": "ZrC", "structure": "rock salt", "space_group": "Fm-3m (225)", "r²SCAN lattice constants, Å": [4.712, 4.712, 4.712], "r²SCAN bulk modulus, GPa": 230, "supercell": "128 sites, at least 13.33 Å from their images", "formation energy, eV per atom": {"r²SCAN": -1.06, "PBEsol": -0.93, "RPBE": -0.92, "optB86b-vdW": -0.99}, "r²SCAN mean Bader charges, e": {"Zr": 2.0, "C": -2.0}, "r²SCAN chemical potentials, in eV from the pure elements'": {"Zr-rich (where C vacancies cost nothing)": {"Zr": -0.98, "C": -1.14}, "C-rich": {"Zr": -2.13, "C": 0.0}}}, "values": {"migration barrier, eV": {"r²SCAN": 2.39, "PBEsol": 2.24, "RPBE": 2.11, "optB86b-vdW": 2.33}, "vacancy's formation energy, eV": {"against pure C": {"r²SCAN": 1.14, "PBEsol": 0.97, "RPBE": 0.88, "optB86b-vdW": 1.19}, "Zr-rich (where C vacancies cost nothing)": {"r²SCAN": 0.0, "PBEsol": 0.0, "RPBE": 0.0, "optB86b-vdW": 0.0}, "C-rich": {"r²SCAN": 1.14, "PBEsol": 0.97, "RPBE": 0.88, "optB86b-vdW": 1.19}}, "activation energy with equilibrium vacancies, eV": {"Zr-rich (where C vacancies cost nothing)": {"r²SCAN": 2.39, "PBEsol": 2.24, "RPBE": 2.11, "optB86b-vdW": 2.33}, "C-rich": {"r²SCAN": 2.92, "PBEsol": 2.58, "RPBE": 2.38, "optB86b-vdW": 2.94}}, "binding energy of the lowest pair, eV": {"r²SCAN": 0.61, "PBEsol": 0.63, "RPBE": 0.61, "optB86b-vdW": 0.58}, "activation energy at a fixed concentration of vacancies, eV": {"r²SCAN": 1.78, "PBEsol": 1.61, "RPBE": 1.51, "optB86b-vdW": 1.75}, "r²SCAN binding energy of a pair 5.77 Å apart, partly with the quicker settings, eV": 0.13, "the path's highest hop that moves the guest": {"in which": "the guest moves 1.99 Å", "its top over the lowest pair, eV": {"r²SCAN": 0.23, "PBEsol": 0.24, "RPBE": 0.22, "optB86b-vdW": 0.28}}, "directions": "That barrier is for travel in all three dimensions.", "agreement": "r²SCAN, PBEsol, RPBE and optB86b-vdW put the migration barrier from 2.11 to 2.39 eV, a spread of 12% of r²SCAN's value."}, "rates": {"about": "Each is log₁₀ of a rate in s⁻¹, as ν exp(−E/kT) with that functional's energy. ν is 14 THz, the frequency in a sine-shaped well of the limiting hop's r²SCAN height, length and mass. That leaves out the entropy and the number of equivalent hops, which can add two or more decades, and an error of 0.1 eV is 0.75 decades at 400 °C.", "one pair's passages over the highest saddle": {"100 °C": {"r²SCAN": -19.1, "PBEsol": -17.1, "RPBE": -15.4, "optB86b-vdW": -18.4}, "400 °C": {"r²SCAN": -4.7, "PBEsol": -3.6, "RPBE": -2.7, "optB86b-vdW": -4.3}, "800 °C": {"r²SCAN": 1.9, "PBEsol": 2.6, "RPBE": 3.2, "optB86b-vdW": 2.2}}}, "the lowest form, in r²SCAN": {"form": "The guest lies off the sites, 0.83 Å from the nearest. Empty sites: C (0.8 Å from the guest), C (2.7 Å from the guest).", "guest's nearest atoms' distances, Å": {"Zr": [2.33, 2.34, 2.34, 2.93, 2.93, 2.96], "C": [2.6, 2.6]}, "guest's Bader charge, e": -1.42, "guest's Bader volume, Å³": 21.9, "guest's moment, μB": 0.13, "relaxation volume, Å³": 15.8, "atoms around the guest (x y z from it, Å)": "Zr -2.17 -0.60 -0.60; Zr 0.64 -0.65 2.16; Zr 0.64 2.16 -0.65; C -1.77 -0.47 1.84; C -1.77 1.84 -0.47; Zr 0.50 -2.86 -0.44; Zr 0.50 -0.44 -2.86; Zr 2.89 -0.44 -0.44; Zr -1.92 1.85 1.85; C -1.89 -2.86 -0.48; C -1.89 -0.48 -2.86; C 0.53 -2.85 1.94; C 0.53 1.94 -2.85"}, "the highest saddle, in r²SCAN": {"on a hop in which": "an atom of C moves 2.14 Å", "that atom's nearest atoms' distances, Å": {"Ru": [1.99], "Zr": [2.18, 2.21, 2.22, 2.53], "C": [2.33]}, "guest's nearest atoms' distances, Å": {"C": [1.99], "Zr": [2.47, 2.48, 2.51]}, "guest's Bader charge, e": -1.01, "guest's Bader volume, Å³": 18.7, "guest's moment, μB": 0.0, "relaxation volume, Å³": 21.5, "atoms around the guest (x y z from it, Å)": "C -1.19 1.20 1.05; Zr 0.16 -0.16 -2.46; Zr 0.37 2.45 0.10; Zr -2.48 -0.39 0.19; Zr 0.15 -0.27 2.61; Zr 2.63 -0.13 0.22; Zr 0.13 -2.63 0.22; C -2.21 -0.16 -2.17; C 0.16 2.23 -2.18; C 2.49 -0.14 -2.19; C 0.14 -2.51 -2.20; C 2.57 2.25 0.19; C -2.26 -0.20 2.57; C -2.26 -2.58 0.19"}, "path": {"about": "Energies here are r²SCAN's with the quicker settings, over form A, which is the lowest with the final ones. These hops can be repeated without end, and each round advances the guest by 1.67 Å along [1 1 0] on average.", "forms": {"A": {"energy, eV": 0.0, "form": "The guest lies off the sites, 0.83 Å from the nearest. Empty sites: C (0.8 Å from the guest), C (2.7 Å from the guest)."}, "B": {"energy, eV": 1.5, "form": "The guest is on a site of C, 0.09 Å from its centre. Empty or shared sites: C (3.3 Å from the guest), C (3.3 Å from the guest). An atom of C (2.0 Å from the guest) lies off the sites, 1.47 Å from an atom of C."}}, "hops": [{"from": "A", "to": "B", "in which": "an atom of C moves 2.14 Å", "top, eV": 2.34}, {"from": "B", "to": "A", "in which": "an atom of C moves 2.14 Å", "top, eV": 2.34}, {"from": "A", "to": "A", "in which": "the guest moves 1.99 Å", "top, eV": 0.24}, {"from": "A", "to": "A", "in which": "the guest moves 1.05 Å", "top, eV": 0.16}]}, "run_times": ["r²SCAN relaxation of the perfect supercell, in our DFT code (128 atoms): 56 s on 16 vCPUs (AMD EPYC).", "r²SCAN single points at the full cutoff, on the fine mesh with a search for lower electronic states, and on the coarse mesh, in our DFT code, 6 runs (127 to 128 atoms): 455 to 2,075 s each on 16 vCPUs (AMD EPYC).", "single points in PBEsol, RPBE, optB86b-vdW, in our DFT code, 4 runs (127 to 128 atoms): 121 to 1,516 s each on 8 vCPUs (AMD EPYC, Intel Xeon).", "relaxations of a reference crystal or molecule in each functional, in our DFT code, 8 runs (2 to 8 atoms): 5 to 15 s each on 8 vCPUs (AMD EPYC).", "a search for forms and paths with the learned potential PET-OMat-S 1.0, which only proposes structures (127 atoms): 829 s on 8 vCPUs (AMD EPYC).", "a stretch of the search for the lowest path, which is many r²SCAN relaxations and elastic bands, in our DFT code, 2 runs (127 atoms): 2,617 to 3,915 s each on 16 vCPUs (AMD EPYC).", "single points in HSE06, in our DFT code (127 atoms): 107 s on one H200.", "a search for single sites' forms with the learned potential PET-OMat-S 1.0, which only proposes structures, 2 runs (127 to 128 atoms): 76 to 507 s each on 4 vCPUs (AMD EPYC).", "r²SCAN relaxations of one site, in our DFT code, 2 runs (127 to 128 atoms): 49 to 501 s each on 8 vCPUs (AMD EPYC)."]}